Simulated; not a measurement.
{"formula": "BaMoO4", "space_group": "I4_1/amd", "property": "Seebeck coefficient against doping and temperature", "of": {"carriers": "holes"}, "method": {"name": "Boltzmann equation at a constant relaxation time, on r²SCAN's bands with spin–orbit coupling", "program": "The DFT code and BoltzTraP2 26.3.1", "known_error": "In our only tests with gaps over 1 eV in r²SCAN, on three oxides and TiCoSb, whose gaps reach 2.2 eV, it fell short of all 14 measured coefficients, typically by a third."}, "notes": ["BoltzTraP2 interpolated the bands from 90 k-points that symmetry leaves distinct, and misses further points near the edges by about 1 meV.", "Each mass is that of one parabolic band with as many holes and the same conductivity or Seebeck coefficient.", "The values without an axis are for grains of all orientations side by side.", "While one sign of carrier conducts, the coefficient depends on how the relaxation time changes with energy, and not on its length. The second set of values has scattering in proportion to the density of states, which in doped crystals missed measurements by more, nearly always falling short, and sometimes had the wrong sign.", "Doping only moves the Fermi level in the static crystal's bands, which is crude at 10²¹ per cm³. Phonon drag and polarons are left out, and whether the crystal can be so doped or so heated isn't calculated.", "The remaining notes are on the crystal's structure and ground state.", "In a wide-gap oxide of Ti, V, Nb, Ta, Mo or W, the gap in r²SCAN is typically 0 to 15% below the measured edge of absorption, by our tests."], "caution": "Some of these results are doubtful; see the notes after them.", "values": {"net_doping_per_cm3": [1e+18, 1e+19, 1e+20, 1e+21], "seebeck_coefficient_microvolt_per_K": {"300 K": [788, 590, 392, 198], "600 K": [854, 655, 457, 259], "900 K": [886, 687, 489, 290]}, "seebeck_coefficient_with_scattering_by_density_of_states_microvolt_per_K": {"300 K": [755, 556, 359, 166], "600 K": [825, 627, 429, 232], "900 K": [864, 666, 468, 270]}, "seebeck_coefficient_by_axis_microvolt_per_K": {"a": {"300 K": [790, 591, 393, 198], "600 K": [851, 653, 455, 257], "900 K": [881, 683, 485, 286]}, "c": {"300 K": [786, 588, 390, 199], "600 K": [858, 660, 462, 265], "900 K": [895, 697, 498, 300]}}, "conductivity_over_relaxation_time_1e18_per_ohm_m_s": {"300 K": [0.0066, 0.066, 0.66, 6.2], "600 K": [0.0049, 0.049, 0.49, 4.7], "900 K": [0.0039, 0.038, 0.38, 3.7]}, "conductivity_over_relaxation_time_by_axis_1e18_per_ohm_m_s": {"a": {"300 K": [0.007, 0.07, 0.69, 6.6], "600 K": [0.0052, 0.052, 0.51, 5.0], "900 K": [0.004, 0.04, 0.4, 3.8]}, "c": {"300 K": [0.0059, 0.059, 0.59, 5.5], "600 K": [0.0045, 0.045, 0.45, 4.3], "900 K": [0.0036, 0.036, 0.36, 3.5]}}, "fermi_level_below_the_valence_band_top_eV": {"300 K": [-0.18, -0.12, -0.06, 0.0], "600 K": [-0.42, -0.3, -0.18, -0.05], "900 K": [-0.67, -0.49, -0.31, -0.13]}, "conductivity_mass_in_electron_masses": {"300 K": [4.3, 4.3, 4.3, 4.5], "600 K": [5.7, 5.7, 5.7, 5.9], "900 K": [7.3, 7.3, 7.3, 7.6]}, "seebeck_mass_in_electron_masses": {"300 K": [9.8, 9.8, 9.8, 9.4], "600 K": [8.1, 8.1, 8.1, 7.9], "900 K": [6.9, 6.9, 6.9, 6.8]}, "highest_power_factor_over_relaxation_time_1e10_W_per_m_K2_s": {"300 K": 24, "600 K": 32, "900 K": 31}, "doping_at_that_power_factor_per_cm3": {"300 K": 1e+21, "600 K": 1e+21, "900 K": 1e+21}, "seebeck_coefficient_at_that_power_factor_microvolt_per_K": {"300 K": 198, "600 K": 259, "900 K": 290}, "gap_of_these_bands_eV": 4.36}, "structure": {"origin_choice": 2, "cell": {"a": 8.018, "c": 7.14}, "sites": [["Ba", "4a", 0, 0.75, 0.125], ["Mo", "4b", 0, 0.25, 0.375], ["O", "16h", 0, 0.076, 0.2227]], "relaxed_in": "r²SCAN", "starting_structure": "a calculated one from the Open Quantum Materials Database"}, "ground_state": {"method": "r²SCAN", "program": "dft", "energy_above_hull_meV_per_atom": 35, "magnetic_order": "none"}, "notes_on_the_results": {"notes": ["The bands have a gap of 4.36 eV, against a gap of 4.36 eV without spin–orbit coupling.", "Within 0.3 eV of their top, the valence bands have maxima at the zone-boundary point k = (0.5, 0, 0.5) (one valley), at a point near k = (0, 0, 0.42) (2 valleys, 0.02 eV lower), at a point near k = (0.01, 0, 0.26) (2 valleys, 0.05 eV lower), at the zone-boundary point k = (0.5, 0.5, 0) (2 valleys, 0.18 eV lower) and further off at other points. Here k is in the reciprocal axes of the conventional cell. Valleys with a barrier of under 15 meV between them count as one.", "The highest power factor is sought among the dopings of 10¹⁷ to 10²¹ per cm³ that give the coefficient the carriers' own sign, and leave the Fermi level within 0.5 eV of the gap. At 300, 600 and 900 K it is still rising at one of those limits.", "The remaining notes are on the crystal's structure and ground state.", "The crystal lies 35 meV per atom above another structure of this formula, a measured one (COD 2300459) in space group I4_1/a."]}, "run_times": {"this_property": ["r²SCAN+SOC single point with band energies, 2 runs (12 atoms, 45 k-points): 8 s (bands at 27 k-points) and 27 s (bands at 99 k-points) on 16 vCPUs (AMD EPYC).", "BoltzTraP2, band interpolation and Boltzmann transport (12 atoms, 16 bands, 90 irreducible k-points): 6 s on 4 vCPUs (AMD EPYC).", "BoltzTraP2, band interpolation and search for valleys (12 atoms, 16 bands, 90 irreducible k-points): 3 s on 4 vCPUs (AMD EPYC).", "Together these used 9.9 vCPU-minutes."]}}